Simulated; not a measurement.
{"formula": "Dy2O2S", "space_group": "P-3m1", "property": "Seebeck coefficient against doping and temperature", "of": {"carriers": "electrons"}, "method": {"name": "Boltzmann equation at a constant relaxation time, on r²SCAN's bands with spin–orbit coupling", "program": "VASP 6.6.1 and BoltzTraP2 26.3.1", "known_error": "In our only tests with gaps over 1 eV in r²SCAN, on three oxides and TiCoSb, whose gaps reach 2.2 eV, it fell short of all 14 measured coefficients, typically by a third."}, "notes": ["The bands are VASP's, with its own PAW files, since our DFT code can't give spin–orbit coupling with the PAW files that we made to hold 4f in the core. So their gap without the coupling can differ from the ground state's.", "BoltzTraP2 interpolated the bands from 129 k-points that symmetry leaves distinct, and misses further points near the edges by about 1 meV.", "Each mass is that of one parabolic band with as many electrons and the same conductivity or Seebeck coefficient.", "The values without an axis are for grains of all orientations side by side.", "While one sign of carrier conducts, the coefficient depends on how the relaxation time changes with energy, and not on its length. The second set of values has scattering in proportion to the density of states, which in doped crystals missed measurements by more, nearly always falling short, and sometimes had the wrong sign.", "The highest power factor is sought among the dopings of 10¹⁷ to 10²¹ per cm³ that give the coefficient the carriers' own sign, and leave the Fermi level within 0.5 eV of the gap.", "Doping only moves the Fermi level in the static crystal's bands, which is crude at 10²¹ per cm³. Phonon drag and polarons are left out, and whether the crystal can be so doped or so heated isn't calculated.", "The remaining notes are on the crystal's structure and ground state.", "Dy is calculated as trivalent, with its 4f electrons held in the core, so their moment and levels are left out. Its PAW file is pslibrary's, regenerated with an added f projector that was set by agreement with VASP.", "The gap in r²SCAN is usually too narrow, but the 4f levels that are left out, above all Pr's and Tb's, can really lie inside a wide gap, and make the real one narrower still."], "caution": "The crystal's structure or ground state is in some doubt; see the notes after the results.", "structure": {"cell": {"a": 3.786, "c": 6.583}, "sites": [["Dy", "2d", "1/3", "2/3", 0.283], ["O", "2d", "1/3", "2/3", 0.6289], ["S", "1a", 0, 0, 0]], "relaxed_in": "r²SCAN", "starting_structure": "a calculated one from the Materials Project"}, "values": {"net_doping_per_cm3": [1e+18, 1e+19, 1e+20, 1e+21], "seebeck_coefficient_microvolt_per_K": {"300 K": [-497, -302, -127, -38], "600 K": [-590, -393, -204, -74], "900 K": [-650, -452, -260, -108]}, "seebeck_coefficient_with_scattering_by_density_of_states_microvolt_per_K": {"300 K": [-446, -253, -89, -8], "600 K": [-536, -339, -153, -22], "900 K": [-586, -388, -196, -40]}, "seebeck_coefficient_by_axis_microvolt_per_K": {"a": {"300 K": [-497, -301, -126, -36], "600 K": [-589, -391, -203, -71], "900 K": [-646, -449, -256, -102]}, "c": {"300 K": [-499, -303, -128, -41], "600 K": [-594, -397, -209, -82], "900 K": [-658, -460, -268, -121]}}, "conductivity_over_relaxation_time_1e18_per_ohm_m_s": {"300 K": [0.042, 0.42, 4.1, 34], "600 K": [0.04, 0.4, 3.9, 33], "900 K": [0.038, 0.38, 3.7, 32]}, "conductivity_over_relaxation_time_by_axis_1e18_per_ohm_m_s": {"a": {"300 K": [0.047, 0.46, 4.5, 36], "600 K": [0.044, 0.44, 4.3, 35], "900 K": [0.041, 0.41, 4.0, 33]}, "c": {"300 K": [0.034, 0.34, 3.4, 30], "600 K": [0.033, 0.33, 3.3, 30], "900 K": [0.032, 0.32, 3.1, 29]}}, "fermi_level_above_the_conduction_band_bottom_eV": {"300 K": [-0.08, -0.02, 0.07, 0.31], "600 K": [-0.23, -0.1, 0.03, 0.29], "900 K": [-0.39, -0.21, -0.02, 0.27]}, "conductivity_mass_in_electron_masses": {"300 K": [0.66, 0.67, 0.68, 0.82], "600 K": [0.7, 0.7, 0.72, 0.85], "900 K": [0.75, 0.75, 0.76, 0.89]}, "seebeck_mass_in_electron_masses": {"300 K": [1.0, 1.0, 1.0, 1.3], "600 K": [1.1, 1.1, 1.1, 1.3], "900 K": [1.1, 1.1, 1.1, 1.3]}, "highest_power_factor_over_relaxation_time_1e10_W_per_m_K2_s": {"300 K": 6.6, "600 K": 19, "900 K": 37}, "doping_at_that_power_factor_per_cm3": {"300 K": 9e+19, "600 K": 3e+20, "900 K": 1e+21}, "seebeck_coefficient_at_that_power_factor_microvolt_per_K": {"300 K": -137, "600 K": -121, "900 K": -110}, "gap_of_these_bands_eV": 3.32}, "ground_state": {"method": "r²SCAN", "program": "our DFT code", "energy_above_hull_meV_per_atom": 0, "magnetic_order_without_4f_moments": "none"}, "notes_on_the_results": {"notes": ["The bands have a gap of 3.32 eV, against a gap of 3.39 eV without spin–orbit coupling. The 4f electrons of Dy are held in the core. That leaves out their moments, which would scatter the carriers, and their levels, which may lie in the gap and trap them.", "Within 0.3 eV of their bottom, the conduction bands have minima at K (2 valleys) and at Γ (one valley, 0.26 eV higher). Valleys with a barrier of under 15 meV between them count as one.", "The remaining notes are on the crystal's structure and ground state.", "Learned potentials relaxed some other structures of this formula and put them higher, and DFT didn't calculate them, so one may still be lower."]}, "run_times": {"this_property": ["VASP, r²SCAN single point, 2 runs (5 atoms): 30 s (75 k-points, light settings) and 37 s (288 k-points) on 4 vCPUs (AMD EPYC).", "VASP, r²SCAN single point with band energies (5 atoms, 144 k-points, bands at 164 k-points): 2.8 min on 4 vCPUs (AMD EPYC).", "VASP, r²SCAN+SOC single point with band energies, 2 runs (5 atoms, 144 k-points): 9.4 min (bands at 69 k-points) and 11 min (bands at 96 k-points) on 4 vCPUs (AMD EPYC).", "BoltzTraP2, band interpolation and Boltzmann transport (5 atoms, 4 bands, 129 irreducible k-points): 4 s on 4 vCPUs (AMD EPYC).", "BoltzTraP2, band interpolation and search for valleys (5 atoms, 4 bands, 129 irreducible k-points): 2 s on 4 vCPUs (AMD EPYC).", "Together these used 97 vCPU-minutes."]}}